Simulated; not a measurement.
{"material": "amorphous Sb₃₇Ge₃₁Te₂₇Se₅", "family": "selector and phase-change alloys", "design": {"base": "Sb", "second": "Te", "second_percent": 27, "third": "Ge", "third_percent": 31, "fourth": "Se", "fourth_percent": 5}, "nominal_atomic_percent": {"Ge": 31.0, "Sb": 37.0, "Se": 5.0, "Te": 27.0}, "method": "One cell of this glass, which learned potentials quenched from the melt and DFT then relaxed. One cell's values scatter about the glass's. The melts were cooled under a load, which was chosen to bring six trial glasses near their measured densities. So fast a quench leaves more disorder than a real glass has, and the composition may really crystallise or unmix. VASP then calculated the cells in r²SCAN+rVV10 at one k-point, without spin. A cell counts as relaxed if no force is over 0.15 eV/Å. A learned potential proposes how the ions follow a strain or a field, and directions in which it slides are pinned. That can leave one cell's modulus a fifth too high. The moduli are Voigt's averages, an upper bound. Neighbours are counted within 0.4 Å of the sum of their covalent radii but not across four-membered rings, and their means are over the atoms. The mean bond length averages each kind of bond's median. The formation energy is from the elements' crystals and molecules, whose runs had their own cutoff and k-meshes, with no correction. The electrons' responses are plain r²SCAN's. The spectrum is of independent electrons on a finer mesh, with the empty bands raised by HSE06's shift. Tauc's line is fitted where α is 100,000 to 400,000 per cm. The index is at 1550 nm, from that spectrum alone. The index leaves out the defects' absorption, below the Tauc gap or under 0.25 eV in r²SCAN. A nearly gapless cell's index can be a fifth from the others'.", "check_against_measurements": {"summary": "Against measurements on chalcogenide films and glasses, this method's mean error, and its root-mean-square error in a change, were: density 3% low and 4% (32 cases, and 1 with no value); Young's modulus 14% low and 20% (32 cases); index 7% high and 11% (18 cases); dielectric constant κ 4% high and 24% (8 cases, and 2 with no value); Tauc gap 22% low and 29% (27 cases). Over amorphous materials of all sorts, they were 1% high and 2% for 50 bond lengths, and 1% high and 13% for 53 coordination numbers. Between like materials the Tauc gap did no better than predicting no change. There were too few cases to judge dielectric constant κ. No formation energy or thermal conductivity was compared.", "properties": {"density": {"bar": "met", "least_change_taken_as_resolved": "10%"}, "Young's modulus": {"bar": "missed, with an error in a change of 20%, against a bar of 13% and 44% for predicting no change", "least_change_taken_as_resolved": "22%"}, "refractive index": {"bar": "missed, with an error in a change of 11%, against a bar of 3.5% and 22% for predicting no change", "least_change_taken_as_resolved": "13%"}, "mean bond length": {"bar": "missed, with an error in a change of 2.7% among films, against a bar of 2% and 22% for predicting no change", "least_change_taken_as_resolved": "4%"}, "mean coordination number": {"bar": "missed, with an error in a change of 13% (15% among films), against a bar of 10% and 69% for predicting no change", "least_change_taken_as_resolved": "17%"}}, "failed": {"Tauc gap, between like materials": "an error in a change of 29%, against a bar of 9% and 24% for predicting no change"}}, "atoms_in_the_cell": {"Ge": 32, "Sb": 38, "Se": 5, "Te": 28}, "density_g_per_cm3": 5.607, "youngs_modulus_gpa": 28.273, "mean_coordination": 3.029, "mean_bond_length_angstrom": 2.726, "formation_energy_ev_per_atom": 0.089, "refractive_index": 4.987, "tauc_gap_ev": 0.374, "bulk_modulus_gpa": 22.579, "shear_modulus_gpa": 10.948, "hse06_gap_between_levels_at_gamma_ev": 0.403, "failures": ["It gave no response to a field. Its gap in r²SCAN is under 0.25 eV, which is too narrow for a finite field."], "structure_from_the_learned_potential": {"cubic_cell_side_angstrom": 14.676, "positions_angstrom": {"Ge": [[6.964, 2.42, 11.366], [10.815, 14.425, 7.998], [4.224, 13.335, 4.49], [13.322, 9.991, 1.893], [7.816, 1.316, 0.937], [8.881, 7.672, 2.457], [3.762, 12.539, 0.677], [4.136, 8.612, 5.535], [2.445, 4.102, 0.803], [14.196, 12.756, 7.93], [2.028, 14.143, 5.302], [2.361, 8.192, 2.321], [11.483, 10.801, 3.417], [1.957, 1.317, 8.429], [11.898, 4.318, 7.686], [11.169, 5.919, 11.027], [11.154, 10.485, 9.246], [8.055, 9.943, 2.047], [5.996, 2.898, 0.919], [5.165, 11.578, 13.546], [13.186, 12.112, 5.76], [10.838, 12.682, 6.235], [13.036, 14.502, 9.162], [7.731, 12.007, 8.3], [1.82, 13.609, 7.709], [13.656, 5.907, 1.485], [8.371, 10.949, 11.883], [4.178, 11.35, 2.984], [11.596, 9.132, 0.291], [2.71, 14.488, 14.169], [9.262, 5.219, 9.408], [5.754, 0.402, 3.624]], "Sb": [[5.359, 0.386, 10.556], [13.707, 1.921, 5.691], [13.781, 13.526, 11.601], [10.533, 12.314, 11.121], [5.841, 5.634, 7.463], [1.352, 5.643, 7.053], [3.397, 11.545, 8.353], [9.319, 2.23, 2.925], [2.853, 1.811, 10.828], [13.855, 10.284, 9.012], [14.122, 2.153, 8.543], [9.896, 7.1, 0.04], [11.324, 14.234, 14.317], [0.643, 5.275, 9.907], [1.47, 10.867, 3.27], [9.53, 13.243, 3.958], [10.134, 3.686, 13.4], [4.708, 2.897, 3.238], [11.688, 0.642, 2.269], [14.601, 13.312, 3.825], [8.9, 1.149, 13.173], [13.687, 9.492, 6.191], [5.488, 4.687, 11.798], [3.072, 3.24, 6.884], [1.824, 2.027, 4.634], [13.977, 11.786, 14.562], [12.151, 3.059, 0.71], [8.755, 14.097, 9.638], [5.486, 12.822, 6.946], [6.762, 10.119, 9.898], [9.583, 10.488, 7.057], [8.01, 0.759, 5.076], [6.478, 6.549, 3.134], [13.539, 5.596, 13.492], [13.478, 1.232, 13.205], [0.635, 7.911, 13.402], [8.013, 8.537, 12.958], [4.239, 10.669, 11.13]], "Se": [[6.528, 14.071, 1.575], [3.788, 4.191, 9.897], [14.489, 7.916, 2.58], [1.533, 10.059, 5.812], [13.445, 4.522, 5.739]], "Te": [[2.932, 6.731, 0.134], [0.623, 0.367, 0.855], [12.905, 6.541, 9.065], [6.843, 7.857, 5.939], [6.07, 9.451, 0.341], [8.246, 2.835, 9.105], [11.735, 2.775, 11.263], [6.981, 4.105, 4.491], [10.099, 8.417, 10.546], [5.577, 0.83, 7.725], [6.795, 5.278, 0.353], [12.719, 9.908, 12.727], [10.653, 1.833, 6.475], [7.439, 11.246, 4.202], [11.372, 5.148, 2.483], [7.317, 12.925, 13.208], [1.809, 7.702, 10.865], [9.741, 5.799, 6.905], [10.069, 11.245, 0.934], [2.018, 13.589, 11.694], [3.644, 7.415, 7.943], [1.959, 10.72, 14.528], [6.973, 6.507, 10.025], [0.472, 4.151, 2.595], [4.429, 1.924, 13.693], [3.197, 6.459, 4.203], [1.017, 3.844, 13.216], [10.759, 8.308, 4.145]]}}, "structure_relaxed_by_dft": {"cubic_cell_side_angstrom": 14.788, "positions_angstrom": {"Ge": [[7.206, 2.364, 11.219], [10.988, 14.41, 8.23], [4.267, 13.334, 4.555], [13.352, 10.023, 1.877], [7.919, 1.273, 1.106], [8.909, 7.625, 2.515], [3.685, 12.603, 0.745], [4.154, 8.683, 5.411], [2.463, 4.125, 0.424], [14.377, 12.879, 8.123], [2.094, 14.221, 5.389], [2.589, 8.356, 2.024], [11.521, 10.917, 3.418], [1.89, 1.403, 8.571], [11.919, 4.382, 7.741], [11.256, 5.818, 11.0], [11.271, 10.522, 9.374], [8.101, 9.961, 2.121], [5.997, 2.764, 0.921], [5.174, 11.713, 13.705], [13.366, 12.257, 5.97], [10.97, 12.698, 6.416], [13.19, 14.574, 9.417], [7.863, 12.076, 8.435], [1.858, 13.789, 7.834], [13.859, 6.1, 1.352], [8.401, 11.043, 12.034], [4.074, 11.361, 3.016], [11.619, 9.175, 0.289], [2.73, 14.589, 14.322], [9.298, 5.178, 9.314], [5.884, 0.264, 3.779]], "Sb": [[5.373, 0.429, 10.56], [13.822, 1.879, 6.163], [13.894, 13.554, 11.809], [10.633, 12.355, 11.264], [5.936, 5.755, 7.446], [1.338, 5.674, 6.926], [3.389, 11.647, 8.533], [9.329, 2.394, 3.069], [2.929, 1.963, 10.929], [14.003, 10.379, 9.156], [14.185, 2.222, 9.001], [9.895, 7.166, 0.023], [11.503, 14.382, 14.657], [0.614, 5.421, 9.789], [1.365, 10.948, 3.41], [9.681, 13.385, 4.15], [10.084, 3.667, 13.607], [4.592, 2.599, 3.194], [11.781, 0.981, 2.374], [14.728, 13.391, 3.962], [9.167, 0.994, 13.524], [13.785, 9.61, 6.333], [5.665, 4.615, 11.638], [3.012, 3.263, 6.915], [1.775, 1.998, 4.663], [14.092, 11.866, 14.775], [12.287, 3.256, 0.679], [8.887, 14.15, 9.811], [5.54, 12.815, 7.025], [6.824, 10.196, 10.006], [9.703, 10.478, 7.195], [8.119, 0.827, 5.193], [6.32, 6.578, 3.096], [13.603, 5.82, 13.445], [13.581, 1.267, 13.342], [0.667, 8.047, 13.267], [8.008, 8.605, 13.081], [4.296, 10.714, 11.2]], "Se": [[6.682, 14.087, 1.719], [3.823, 4.296, 9.866], [14.732, 8.077, 2.461], [1.553, 10.045, 5.879], [13.503, 4.401, 5.764]], "Te": [[2.973, 6.785, 14.614], [0.694, 0.575, 0.868], [12.96, 6.682, 9.034], [6.856, 7.992, 5.923], [6.073, 9.51, 0.317], [8.108, 2.902, 8.785], [11.598, 2.699, 11.407], [6.626, 4.106, 4.49], [10.369, 8.458, 10.842], [5.441, 0.734, 7.725], [6.583, 5.223, 0.429], [12.757, 10.087, 12.878], [10.912, 1.688, 6.616], [7.638, 11.364, 4.308], [11.586, 5.373, 2.449], [7.332, 13.048, 13.289], [1.799, 7.848, 10.732], [9.792, 5.83, 6.809], [10.065, 11.316, 1.006], [2.016, 13.832, 11.83], [3.615, 7.417, 7.808], [1.933, 10.78, 14.617], [7.068, 6.585, 10.045], [0.615, 4.313, 2.371], [4.678, 1.649, 13.724], [3.287, 6.515, 3.975], [0.877, 3.943, 13.026], [10.86, 8.401, 4.135]]}}, "run_times": ["melt and quench on a learned NEP in LAMMPS, and an anneal on PET-MAD-S 1.6, 6 runs (97 to 103 atoms): 904 to 1,004 s each on 4 vCPUs (AMD EPYC).", "r²SCAN+rVV10 relaxation in VASP, 6 runs (97 to 103 atoms): 517 to 1,790 s each on 16 vCPUs (AMD EPYC, Intel Xeon).", "a step, with no result, 4 runs: 65 to 156 s each on 16 vCPUs (AMD EPYC, Intel Xeon).", "r²SCAN+rVV10 elastic constants in VASP, 6 runs (97 to 103 atoms): 533 to 1,648 s each on 16 vCPUs (AMD EPYC, Intel Xeon).", "HSE06 levels in VASP, 4 runs (97 to 103 atoms): 169 to 218 s each on 16 vCPUs (AMD EPYC, Intel Xeon).", "r²SCAN optical spectrum in VASP, 4 runs (97 to 103 atoms): 488 to 692 s each on 16 vCPUs (AMD EPYC, Intel Xeon)."]}